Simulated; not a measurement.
{"formula": "Y2NiSi", "space_group": "Amm2", "property": "orbital make-up of the electronic states", "method": {"name": "r²SCAN, with Löwdin's projections of the states", "program": "our DFT code", "known_error": "In our tests on 61 crystals, our DFT code and VASP agreed within 0.05 eV on a centre and 1 point on a share nine times in ten, but another choice of orbitals often changes a share by 10 to 60% of itself, and typically moves a centre by 0.1 eV, or by 0.3 for an early metal's d and 0.7 for a metal's p."}, "notes": ["Our DFT code projects the states on free atoms' orbitals, made orthogonal by Löwdin's method, and our own script averages over energy, so counts and shares are approximate.", "A shell's centre is the mean energy of the middle 80% of its filled states, over all its element's atoms, and its marks are the means around their 10% and 90% points. Its count includes its share of the bonds, so a formally empty shell has one too.", "Energies are from the Fermi level, and states are counted down to −12 eV, or −17 for Y 4d and Si 3p. A shell may have gaps between its marks, so its centre is a mean and needn't be a level. Weight in a distant band can pull a mark far out, and the centre too.", "Densities of states are of both spins, and are converged to about 5%, except beside narrow peaks and in dips. Those at the Fermi level are averaged over about 0.1 eV, so beside a steep edge they take in its tail.", "The rest of the states lies in shells that aren't named, such as most elements' outer s, or in no orbital, as between the atoms. Most metals' empty p shells aren't projected on, so their neighbours' counts and shares take in part of that weight.", "The d shell of Y is wide enough to take in part of the neighbours' states, so its weight in the filled states and at the Fermi level can be too high."], "values": {"filled_shells": {"Y 4d": {"electrons_per_atom": 2.1, "centre_eV": -1.82, "lower_mark_eV": -5.3, "upper_mark_eV": -0.3}, "Ni 3d": {"electrons_per_atom": 8.9, "centre_eV": -1.78, "lower_mark_eV": -2.6, "upper_mark_eV": -0.9}, "Si 3p": {"electrons_per_atom": 3.3, "centre_eV": -2.3, "lower_mark_eV": -4.0, "upper_mark_eV": -0.4}}, "states_at_the_fermi_level_per_eV_per_atom": 0.74, "mean_states_per_eV_per_atom_in_ranges_from_the_fermi_level": {"−1.5 to 0 eV": 1.0, "−0.3 to 0 eV": 0.96, "0 to 0.3 eV": 0.57, "0 to 1.5 eV": 0.71}, "shares_at_the_fermi_level_percent": {"Y 4d": 47, "Si 3p": 18, "Ni 3d": 17, "the rest": 18}, "states_at_the_fermi_level_per_eV_per_atom_of_its_element": {"Y 4d": 0.69, "Ni 3d": 0.51, "Si 3p": 0.54}}, "structure": {"cell": {"a": 4.041, "b": 3.984, "c": 10.626}, "sites": [["Y", "2a", 0, 0, 0], ["Y", "2b", 0.5, 0, 0.2781], ["Ni", "2a", 0, 0, 0.7031], ["Si", "2b", 0.5, 0, 0.5722]], "relaxed_in": "r²SCAN", "starting_structure": "a calculated one from the Alexandria database"}, "ground_state": {"method": "r²SCAN", "program": "our DFT code", "energy_above_hull_meV_per_atom": 44, "magnetic_order": "none"}, "notes_on_the_results": {"notes": ["Within 1.5 eV of the Fermi level the density of states, per eV and atom and averaged over about 0.1 eV, is highest (1.42) at −1.35 eV. It stays above half of that from −2.63 to +0.03 eV, which reaches beyond those 1.5 eV. Within 1.5 eV of the Fermi level it is lowest (0.46) at +0.30 eV.", "The remaining notes are on the crystal's structure and ground state.", "Another structure of this formula, one from Alexandria in space group P2_1/m, lies 11 meV per atom below the crystal."]}, "run_times": {"this_property": ["Our DFT code, r²SCAN single point with density of states (4 atoms, 900 k-points, 5,184-point k-mesh for the density of states): 29 s on 16 vCPUs (Intel Xeon)."]}}